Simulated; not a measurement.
{"formula": "Ca2Ir3As4", "space_group": "Fmmm", "property": "Mössbauer parameters", "of": {"nucleus": "193Ir"}, "method": {"name": "r²SCAN", "program": "dft", "known_error": "These runs use's own PAW data, which differ from the ground state's."}, "notes": ["Spin–orbit coupling is left out, which can move the gradients at and beside Ir. In our tests it moved some heavy elements' by next to nothing, and Bi's in Bi₂Se₃ by over half."], "values": {"sites": {"Ir1": {"isomer_shift_mm_per_s": -0.36, "quadrupole_splitting_mm_per_s": -3.76, "Vzz_1e21_V_per_m2": -24.3, "asymmetry": 0.19, "Vzz_axis": "along c"}, "Ir2": {"isomer_shift_mm_per_s": -0.74, "quadrupole_splitting_mm_per_s": 1.68, "Vzz_1e21_V_per_m2": 10.6, "asymmetry": 0.37, "Vzz_axis": "at 53° to its shortest bond (to As)"}}, "mean_isomer_shift_mm_per_s": -0.61}, "structure": {"cell": {"a": 5.635, "b": 9.978, "c": 12.573}, "sites": [["Ca", "8i", 0, 0, 0.3662], ["Ir", "4a", 0, 0, 0], ["Ir", "8e", 0.25, 0.25, 0], ["As", "16m", 0, 0.16, 0.1478]], "relaxed_in": "r²SCAN", "starting_structure": "a calculated one from the Alexandria database"}, "ground_state": {"method": "r²SCAN", "program": "dft", "energy_above_hull_meV_per_atom": 121, "magnetic_order": "none"}, "notes_on_the_results": {"notes": ["The parameters are for atoms at rest. Velocities are for the γ ray of 73 keV. The splitting has the sign of eQVzz, for the ground level's tabulated quadrupole moment Q of +751 mb (Stone, IAEA, INDC(NDS)-0833, 2021). A site's number counts its element's sites in the structure's order.", "By Löwdin's projections in the DFT code, Ir1's d orbitals hold 8.05 electrons, and dxy + dx²−y² − (dxz + dyz)/2 − dz² is −0.01, with z along the axis of Vzz; Ir2's d orbitals hold 8.03 electrons, and dxy + dx²−y² − (dxz + dyz)/2 − dz² is +0.21, with z along the axis of Vzz. These counts move charge from anions to cations, so they compare only between sites with like neighbours, and to about 0.03 electron. A positive imbalance makes Vzz more positive, but uneven p orbitals, which aren't counted, often outweigh it.", "The isomer shift is against Ir metal, from the density at the nucleus by a straight line that is fitted to the measured shifts of 7 sites. So few sites make the known error itself unsure, and five of them are complex ions, which we calculated in salts of our own choice."]}, "run_times": {"this_property": ["r²SCAN single point with electric field gradients (9 atoms, 2,700 k-points): 3.2 min on 4 vCPUs (Intel Xeon).", "r²SCAN single point with electric field gradients on a coarser k-mesh as a check (9 atoms, 1,296 k-points): 94 s on 4 vCPUs (Intel Xeon).", "r²SCAN single point (9 atoms, 500 k-points): 69 s on 4 vCPUs (Intel Xeon).", "Together these used 24 vCPU-minutes."]}}